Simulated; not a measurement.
{"formula": "TaNb2Ru5B2", "space_group": "P4/mbm", "property": "Mössbauer parameters", "of": {"nucleus": "99Ru"}, "method": {"name": "r²SCAN", "program": "dft", "known_error": "In our tests its isomer shifts missed 11 measured ones by 0.06 mm/s on average, of a range of 1.9."}, "notes": ["The parameters are for atoms at rest. Velocities are for the γ ray of 89.4 keV. The coupling is eQVzz, for the excited level's tabulated quadrupole moment Q of +231 mb (Stone, IAEA, INDC(NDS)-0833, 2021). A site's number counts its element's sites in the structure's order.", "The isomer shift is against Ru metal, from the density at the nucleus by a straight line that is fitted to the measured shifts of 11 sites. Four of those are complex ions, which we calculated in salts of our own choice. We haven't compared this nucleus's calculated couplings with measured ones.", "Spin–orbit coupling is left out, which can move the gradients at and beside Ta. In our tests it moved some heavy elements' by next to nothing, and Bi's in Bi₂Se₃ by over half."], "values": {"sites": {"Ru1": {"isomer_shift_mm_per_s": -0.1, "quadrupole_coupling_mm_per_s": 0.52, "Vzz_1e21_V_per_m2": 6.67, "asymmetry": 0.72, "Vzz_axis": "along c"}, "Ru2": {"isomer_shift_mm_per_s": -0.12, "quadrupole_coupling_mm_per_s": -0.23, "Vzz_1e21_V_per_m2": -3.01, "asymmetry": 0.55, "Vzz_axis": "at right angles to c"}}, "mean_isomer_shift_mm_per_s": -0.11}, "structure": {"cell": {"a": 9.414, "c": 2.994}, "sites": [["Ta", "2a", 0, 0, 0], ["Nb", "4g", 0.1763, 0.6763, 0], ["Ru", "2c", 0, 0.5, 0.5], ["Ru", "8j", 0.0711, 0.2185, 0.5], ["B", "4g", 0.3789, 0.8789, 0]], "relaxed_in": "r²SCAN", "starting_structure": "a calculated one from the Alexandria database"}, "ground_state": {"method": "r²SCAN", "program": "dft", "energy_above_hull_meV_per_atom": 0, "magnetic_order": "none"}, "notes_on_the_results": {"notes": ["By Löwdin's projections, Ru1's d orbitals hold 7.21 electrons, and dxy + dx²−y² − (dxz + dyz)/2 − dz² is +0.07, with z along the axis of Vzz; Ru2's d orbitals hold 7.26 electrons, and dxy + dx²−y² − (dxz + dyz)/2 − dz² is −0.10, with z along the axis of Vzz. These counts move charge from anions to cations, so they compare only between sites with like neighbours, and to about 0.03 electron. A positive imbalance makes Vzz more positive, but uneven p orbitals, which aren't counted, often outweigh it."]}, "run_times": {"this_property": ["r²SCAN single point with electric field gradients, 2 runs (20 atoms): 8 s (324 k-points) and 18 s (700 k-points) on 16 vCPUs.", "r²SCAN single point (20 atoms, 324 k-points): 25 s on 16 vCPUs (Intel Xeon).", "Together these used 14 vCPU-minutes."]}}